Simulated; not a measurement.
{"formula": "SrWO4", "space_group": "I4_1/a", "property": "point defect", "of": {"defect": "N on O's site"}, "method": {"name": "r²SCAN supercell at one k-point, searched from several starting structures in PBEsol, relaxed in VASP, given its energies by single points in our DFT code, corrected for its size, and set against HSE06's band edges", "program": "VASP 6.6.1 for the supercells' structures, with our DFT code for their energies, our DFT code for the band edges and the permittivity, and pydefect 0.10.1 for the correction", "known_error": "Twenty-four acceptors' levels were 0.26 eV from measured ones on average, and mostly too deep; formation energies were 0.5 eV off for Schottky and Frenkel pairs, nearly all in halides, and a like calculation of neutral oxygen vacancies was 0.8 eV off. All those tests but the oxygen vacancies' had VASP's energies for the supercells, and not our DFT code's. The cells weren't relaxed again in our DFT code, which would usually change the energies only slightly. A capture's relaxation and emission peak are more sensitive to that."}, "notes": ["Charges from +3 to −1 were calculated, in a supercell of 60 atoms whose images lie 10.5 Å apart. There, at one k-point, VASP relaxed 14 defect structures with PBEsol, and then, with r²SCAN, the best at each charge that the defect held. A relaxation stops, often at its first step in the second functional, once it is predicted to gain under 4 meV more in the first or 8 meV in the second, and that gain is counted. One that runs out of steps may have up to 50 meV left. The size correction (after Kumagai and Oba) uses a static permittivity of 7.6 to 9.2 by axis.", "Only the nearest neighbours are listed, so longer bonds may be left out. In such a compound of W, HSE06's gap may be too wide as well as too narrow, and the levels' depths err with it. The edges' error also passes into the formation energies of charged states, and of those with a shallow or localised carrier.", "The remaining notes are on the crystal's structure and ground state.", "In a wide-gap oxide of Ti, V, Nb, Ta, Mo or W, the gap in r²SCAN is typically 0 to 15% below the measured edge of absorption, by our tests."], "caution": "Some of these results are doubtful; see the notes after them.", "structure": {"origin_choice": 2, "cell": {"a": 5.431, "c": 11.936}, "sites": [["Sr", "4a", 0, 0.25, 0.125], ["W", "4b", 0, 0.25, 0.625], ["O", "16f", 0.1411, 0.015, 0.7076]], "relaxed_in": "r²SCAN", "starting_structure": "a calculated one from the Materials Project"}, "values": {"host_band_gap_eV": 6.05, "stable_charges": null, "transition_levels": [{"charges": "+3/+2", "above_valence_band_eV": null, "below_conduction_band_eV": null}, {"charges": "+2/0", "above_valence_band_eV": null, "below_conduction_band_eV": null}, {"charges": "0/-1", "above_valence_band_eV": 2.62, "below_conduction_band_eV": 3.43}], "formation_energy_with_fermi_level_at_valence_band_top_eV": {"+3": null, "+2": null, "+1": null, "0": 2.6, "-1": 5.21}, "formation_energy_with_fermi_level_in_mid_gap_eV": 2.19, "growth_for_these_energies": {"favours_the_defect": "most", "chemical_potentials_from_elements_at_0_K_eV": {"N": -1.03, "O": -3.65}, "in_equilibrium_with": ["N₂ gas at 1000 K and 1 bar", "elemental W", "solid Sr₇W₄O₁₉ from the Materials Project"]}, "unpaired_electrons": {"+3": null, "+2": null, "0": 1, "-1": 0}, "capture_of_a_carrier": {"charge_before": 0, "captures": "electron", "zero_phonon_line_eV": 3.43, "relaxation_energy_eV": 1.0, "mean_phonon_energy_meV": 72, "huang_rhys_factor": null, "classical_barrier_to_nonradiative_capture_eV": 1.48, "emission_peak_if_radiative_eV": 2.43, "emission_width_at_300_K_eV": 0.67}}, "ground_state": {"method": "r²SCAN", "program": "our DFT code", "energy_above_hull_meV_per_atom": 0, "magnetic_order": "none"}, "notes_on_the_results": {"notes": ["Aligned by the mean electrostatic potential, HSE06's valence-band top lies 0.72 eV below r²SCAN's, and its conduction-band bottom 0.44 eV above r²SCAN's, whose gap is 4.89 eV with the supercell's settings. These values leave out spin–orbit coupling, which narrows the ground state's gap by 0.05 eV. Unless it is said below, a deep level stays put while those edges move, so its depth changes by that edge's shift.", "The formation energies and levels are from single points in our DFT code with r²SCAN, at the same k-point, on the structures that VASP relaxed: the perfect cell's and the defect's at charges of +3, +2, +1, 0 and −1. The elements' energies are our DFT code's too, as the chemical potentials are. The structures, the spins, the orbitals that decide which states count and the relaxation that follows a capture are VASP's. So are r²SCAN's own gap and band edges above, and the energy by which the perfect crystal traps a carrier, which therefore compares only roughly with the energies here.", "A charge between +2 and 0 may be stable too.", "At a charge of −1, it has 1 W at 1.79 Å, where O had 1 W at 1.79 Å, and lies 0.3 Å off the site. At a charge of 0, with one unpaired electron and 64% of the atoms' spin on one N, it has 1 W at 1.86 Å, where O had 1 W at 1.79 Å. At a charge of +2, with one unpaired electron and 61% of the atoms' spin on one N, it has 1 O at 1.37 Å, where O had 1 W at 1.79 Å, and lies 1.1 Å off the site. At a charge of +3, it has 1 O at 1.26 Å, where O had 1 W at 1.79 Å, and lies 1.2 Å off the site, and one W atom has moved 0.8 Å away from the defect's site.", "At a charge of +1 it or the atoms near it can rearrange, but the best such structure that was found didn't come out stable: it has 1 O at 1.46 Å and 1 W at 1.91 Å, where O had 1 W at 1.79 Å, and lies 0.5 Å off the site, and one O atom has moved 1.1 Å towards the defect's site.", "At a charge of 0 the defect can capture an electron from the conduction-band bottom, which frees 3.43 eV. The atoms then move, by 3.9 amu^½ Å in mass-weighted distance, and give 1.00 eV to phonons, so the emission peaks at 2.43 eV. Of that relaxation, 0.36 eV is the correction for the cell's size, mostly for the ions' polarisation beyond it. The motion and its forces are only those within the cell. By the forces that set off that motion, the phonons' mean energy is 72 meV, and so the Huang–Rhys factor is 14. That makes the band 0.63 eV wide at half its height in the cold, and 0.67 eV at 300 K. The two states' parabolas cross 1.5 eV up, which is the classical barrier to capture without light. Any error in HSE06's gap passes into these energies. Stiff modes rule the phonons' mean energy, and far softer ones the atoms' motion, so that Huang–Rhys factor can't be trusted. The electron is taken from its band's edge, though by this method it first traps itself in this crystal, by 0.86 eV, which would lower the zero-phonon line by as much. In our tests in GaN, this method's emission peaks were 0.15 to 0.9 eV too low.", "N₂ and O₂ are taken as no richer than at 1000 K and 1 bar, and all else is at 0 K. With the Fermi level near enough to the valence-band top, or less than 0.83 eV below the conduction-band bottom, its energy may be below zero, and if so it would form until it had pushed the Fermi level back.", "At one or more charges, the potentials at the distant atoms, on which the correction for the supercell's size is aligned, disagree among themselves. So that correction is unusually uncertain there, and the values that it's likeliest to spoil aren't given.", "With two or more holes, this defect may have a lower structure than the search found, since the atoms around it can then bond or move in more ways than were tried. So the values that this is likeliest to change aren't given, and the others are for the structures that were found."]}, "run_times": {"this_property": ["Our DFT code, r²SCAN single point, 7 runs: from 4 s (12 atoms, 75 k-points) to 3.5 min (60 atoms, 1 k-point, spin-polarised) on 4 vCPUs, summing to 13 min.", "Our DFT code, HSE06 single point with band energies (12 atoms, 32 k-points, bands at 1 k-point): 25 s on 16 vCPUs (AMD EPYC).", "Our DFT code, r²SCAN single point with band energies (12 atoms, 128 k-points, bands at 4 k-points): 10 s on 4 vCPUs (Intel Xeon).", "Our DFT code, r²SCAN DFPT Γ-point phonons, permittivity and Born charges with their ground state (12 atoms, 75 k-points): 3.2 min on 16 vCPUs (AMD EPYC).", "pydefect, finite-size charge corrections, 17 runs: 2 to 3 s each on 4 vCPUs (AMD EPYC), summing to 38 s.", "Its runs, timed or not, include those on the perfect crystal, and any on an element, but not those behind its hull of competing phases."]}}